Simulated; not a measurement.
{"formula": "LuNpO3", "space_group": "Pnma", "property": "Bader charges", "method": {"name": "r²SCAN+U (U = 1 eV on Np), with Bader's analysis of the density", "program": "our DFT code", "known_error": "In our tests on over 100 crystals, our DFT code's and VASP's mean charges of an element differed by 0.01 e in the median, and by about 0.3 e at most, in perchlorates, where our DFT code's match a calculation with all the electrons."}, "notes": ["A Bader charge is not an oxidation state: in a salt it's usually smaller, and in an alloy it also counts how the atoms share the space.", "Our own script averages the atoms' charges, and gives any maximum of the density on a bond between two like atoms of a non-metal or metalloid to those atoms.", "The values leave out spin–orbit coupling.", "The remaining notes are on the crystal's structure and ground state.", "The ground state's moments on neptunium are the spins alone, without the orbital moments that spin–orbit coupling brings. The real moments on neptunium, and their order, may be quite different, or they may vanish.", "With spin–orbit coupling a gap in r²SCAN+U is usually too narrow, so it needn't be nearer the real one than the gap without.", "r²SCAN+U can choose the wrong magnetic order, or give one to a crystal that really has none."], "values": {"mean_charges_e": {"Lu": 2.15, "Np": 2.11, "O": -1.42}, "mean_basin_volumes_Å3": {"Lu": 11.4, "Np": 18.9, "O": 13.7}}, "structure": {"cell": {"a": 6.027, "b": 8.266, "c": 5.741}, "sites": [["Lu", "4a", 0, 0, 0], ["Np", "4c", 0.0538, 0.25, 0.488], ["O", "4c", 0.4471, 0.25, 0.6261], ["O", "8d", 0.1877, 0.5623, 0.6836]], "relaxed_in": "r²SCAN+U (U = 1 eV on Np)", "starting_structure": "a calculated one from the Open Quantum Materials Database"}, "ground_state": {"method": "r²SCAN+U", "program": "our DFT code", "energy_above_hull_meV_per_atom": 13, "magnetic_order": "antiferromagnetic"}, "run_times": {"this_property": ["Our DFT code, r²SCAN+U single point with Bader charges (20 atoms, 144 k-points, spin-polarised): 4.4 min on 16 vCPUs (Intel Xeon)."]}}